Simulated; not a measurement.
{"property": "capture of carriers at a defect's level", "host": "silicon", "formula": "Si", "space_group": "Fd-3m", "defect": "Sn on a site of Si next to Zn on a site of Si", "symbol": "Sn_Si–Zn_Si", "level": "(0/-1)", "series": ["Capture at the levels of Sn_Si–Zn_Si in silicon", "Capture at the (0/-1) level of Sn_Si in silicon, alone and with a neighbouring defect", "Capture at the (0/-1) level of Zn_Si in silicon, alone and with a neighbouring defect"], "method": "Every value is calculated by DFT, and not measured, in our plane-wave PAW DFT code. Each is under its method's name: the screened hybrid HSE06; DD-r²SCAN, which is r²SCAN with a share of 1/ε∞ = 0.089 of unscreened exact exchange; the middle-range hybrid HISS; or plain r²SCAN, whose gap is too narrow. The cell has 216 sites, on r²SCAN's lattice, with a shifted 2×2×2 k-mesh and smooth cutoffs centred on 300 eV (HSE06 and HISS) and 360 eV (DD-r²SCAN and r²SCAN). Each charge's start came from a search of many sites, shapes and spins in r²SCAN and HSE06, on an earlier build. HSE06 relaxed those starts. To find two states that a downhill path joins, one charge's structure is then given the other charge and relaxed. Each method relaxed both states at those spins, and followed each along the line through the minima, with closed shells kept unpolarised. Lower electronic states were searched for at both minima's structures, and not at the other points. The points take a looser SCF tolerance than the default, which moved a test's energy by under 0.2 meV. Where the carrier leaves its orbital on the defect, the difference of the two curves is extended as a straight line. Levels have Kumagai and Oba's correction (Phys. Rev. B 89, 195205), and count from that method's own band edges. Cross-sections follow Alkauskas, Yan and Van de Walle (Phys. Rev. B 90, 075202), on each method's anharmonic curves. All take HSE06's electron–phonon coupling with the bands within 26 meV of the edge, uncorrected for the cell's charge, and a point charge's Sommerfeld factor at HSE06's harmonic mean mass. That analysis is by our own code. There is no spin–orbit coupling, dispersion term, vibrational entropy or narrowing of the gap by vibrations.", "lab_check": {"result": "This kind missed most of the marks that were set before it was compared with measurements. Only its levels passed. The figures are HSE06's, mostly for Si, Ge and GaN, and no gate oxide or silicon nitride was checked.", "levels": "Passed in HSE06 and DD-r²SCAN, and missed in the other two. 55 of 57 were found, and missed by 0.13 eV on average (10% of the gap), and by up to 0.67. DD-r²SCAN's missed by 0.13, HISS's by 0.18 and r²SCAN's by 0.28. Differences within a host missed by 0.14 eV, which is 90% of their mean size, though those over 0.2 eV had the right sign in 93% of pairs. The only three in oxides (Ga₂O₃ and ZnO) were all about 0.4 eV too shallow (34 to 71% of their depth). HSE06's gaps of GaN and AlN are 8% too narrow, and the other hybrids' 5 to 16% too wide. Oxides' gaps may be further off.", "relaxation_energies": "Missed. 20 were too large by 0.17 eV on average (53% of the measured mean), as an offset and not a factor, and the other hybrids' were larger still. In GaN about 0.07 eV of that comes from how the measured ones are defined. Changes within a host were good to 28%, and those over 0.1 eV had the right sign in 96% of pairs. Ten phonon energies were 37% too low, largely as they leave out the ions beyond the cell.", "light": "Missed. All 16 energies were too low, by 0.45 eV on average (17%; DD-r²SCAN's missed by 12% and HISS's by 11%) and by up to 1.3 in ZnO, though changes over 0.2 eV within a host all had the right sign. Ten widths in GaN were within 11% on average, but their order was unreliable.", "cross_sections": "Missed badly. 30 of 44 got a value. The 16 that release under three times their relaxation energy were off by a median factor of 10, and by up to 10⁵. The other 14 were off by a median factor of about 6,000, and by up to 10¹⁰ or more, nearly all too low, as were all 7 at attractive centres.", "barriers": "Missed. The cross-sections' own had a value for only 11, which missed by 0.02 eV on average, or as much as their size. Of the 16 classical barriers on the curves, 8 were under 0.1 eV, and the rest were 0.12 to 2.3 eV. So a high barrier or a small cross-section here doesn't show that the real capture is slow."}, "known_error": "A random sample, of 69 levels of 25 defects, was repeated in HSE06 in a cell about twice as large, at one k-point. In gaps over 2 eV the levels moved by 0.3% of the gap on average, the relaxation energies by 1.5% of their mean and the barriers by 5% of theirs. In narrower gaps those were 1.3%, 7% and 27%, the last mostly in a few cases. Cross-sections typically moved under twofold, but at worst by over 10⁵ (in Ge). By the later, fuller set of those repeats, about one in nine distances between the minima, and one in seven Huang–Rhys factors, moved by 10% or more. Searching 26 crossings in all coordinates changed their barriers by about 20% of their mean, and lowered 5 by over 0.1 eV. In a small cell, VASP's HSE06 repeated 172 sums of the two relaxation energies to 0.3% of their mean in the wider gaps, and to 0.5% in the narrower. In one more it ended in another electronic state, and was 55% higher. A barrier that rests on an extended curve is rough. Searching 61 defects again, with three times the random moves, found a lower state at 7 of their 183 stable charges (4%).", "definitions": "Q is the mass-weighted distance along the straight line from the higher charge's minimum (x = 0) to the lower's (x = 1). A charge's relaxation energy is its energy at the other's structure above its own minimum. Its phonon energy is from the cell's curvature along Q about that minimum, and its Huang–Rhys factor counts the phonons in its relaxation. A barrier on the curves is the least classical energy at which the two states meet, with the carrier at its band's edge. Tunnelling or a crossing off the line can make a real activation energy far lower, and a repulsive centre's field adds to it. Marcus's is (released − λ)²/4λ, for the mean relaxation energy λ, where the two are within twofold. A capture is inverted if it releases more than the final charge's relaxation energy. Light's energies are vertical ones, between the level and that band's edge. They're given where they lie in the gap and both charges keep the carrier on the defect, and don't show that it glows. A width is at half height, for a Gaussian. It takes one vibration along the line for all those in the cell, and so is narrower than they would give wherever soft and stiff ones both take part. A cross-section is for direct capture by many phonons alone, into one final structure, and is the coefficient over √(3kT/m), with the density-of-states mass. It leaves out capture through excited or hydrogen-like states, other vibrations, Auger capture and light, so a real one can be far larger. The carrier is taken to be in its band, though many oxides trap holes by themselves. A host's atom between the sites, with an empty site beside it, has sometimes just swung aside by about 1 Å, with its bonds whole. A small v is a vacancy.", "notes_with_values_in_HSE06_unless_they_name_another_method": ["Some of these results are doubtful; see the notes after them."], "band_gap_eV": {"HSE06": 1.14, "DD-r²SCAN": 1.15, "HISS": 1.42, "r²SCAN": 0.77}, "level_above_valence_band_eV": {"HSE06": 0.46, "DD-r²SCAN": 0.41, "HISS": 0.56, "r²SCAN": 0.27}, "distance_between_the_minima_u½Å": {"HSE06": 1.38, "DD-r²SCAN": 1.17, "HISS": 1.54, "r²SCAN": 1.03}, "longest_move_of_an_atom_Å": {"HSE06": 0.07, "DD-r²SCAN": 0.06, "HISS": 0.09, "r²SCAN": 0.05}, "states": [{"charge": 0, "net_spin_μB": 0, "structure_in_HSE06": "One Sn lies on a 4-fold site of Si, with 3 Si at 2.54 Å and 1 Zn at 2.80 Å. One Zn lies 0.42 Å from a 4-fold site of Si, with 3 Si at 2.34 Å and 1 Sn at 2.80 Å. Those two atoms are 2.80 Å apart.", "relaxation_energy_eV": {"HSE06": 0.1, "DD-r²SCAN": 0.09, "HISS": 0.13, "r²SCAN": 0.06}, "phonon_energy_meV": {"HSE06": 21, "DD-r²SCAN": 23, "HISS": 21, "r²SCAN": 23}, "Huang_Rhys_factor": {"HSE06": 4.9, "DD-r²SCAN": 3.8, "HISS": 6.1, "r²SCAN": 2.7}}, {"charge": -1, "net_spin_μB": 1, "structure_in_HSE06": "One Sn lies on a 4-fold site of Si, with 3 Si at 2.54 Å and 1 Zn at 2.66 Å. One Zn lies 0.35 Å from a 4-fold site of Si, with 3 Si at 2.33 Å and 1 Sn at 2.66 Å. Those two atoms are 2.66 Å apart.", "relaxation_energy_eV": {"HSE06": 0.12, "DD-r²SCAN": 0.1, "HISS": 0.14, "r²SCAN": 0.07}, "phonon_energy_meV": {"HSE06": 23, "DD-r²SCAN": 24, "HISS": 23, "r²SCAN": 25}, "Huang_Rhys_factor": {"HSE06": 5.0, "DD-r²SCAN": 3.9, "HISS": 6.1, "r²SCAN": 3.0}}], "electron_capture": {"reaction": "Sn_Si–Zn_Si(0) + e⁻ → Sn_Si–Zn_Si(-1)", "centre": "neutral", "energy_released_eV": {"HSE06": 0.68, "DD-r²SCAN": 0.74, "HISS": 0.86, "r²SCAN": 0.5}, "barrier_rests_on_an_extended_curve_in": "HSE06, DD-r²SCAN and HISS", "barrier_on_the_curves_eV": {"HSE06": 0.77, "DD-r²SCAN": 1.07, "HISS": 0.9, "r²SCAN": 0.53}, "Marcus's_barrier_eV": {"HSE06": 0.73, "DD-r²SCAN": 1.16, "HISS": 0.97, "r²SCAN": 0.69}, "emitted_light_eV": {"HSE06": 0.56, "DD-r²SCAN": 0.64, "HISS": 0.72, "r²SCAN": 0.43}, "its_width_at_0_K_eV": {"HSE06": 0.12, "DD-r²SCAN": 0.11, "HISS": 0.13, "r²SCAN": 0.1}, "absorbed_light_that_frees_the_carrier_eV": {"HSE06": 0.78, "DD-r²SCAN": 0.83, "HISS": 0.99, "r²SCAN": 0.56}, "doubts_on_the_cross_section": "In HSE06 the capture releases over three times its relaxation energy, where one vibration gives far too little, and other routes usually take over.", "direct_multiphonon_cross_section_at_300_K_cm²": {"HSE06": 2.2e-23, "DD-r²SCAN": "under 1e-24", "HISS": "under 1e-24", "r²SCAN": 3e-21}, "in_HSE06": {"coupling_eV_per_u½Å": 0.0052, "coupling_taken_at": "Sn_Si–Zn_Si(-1)", "Sommerfeld_factor_at_300_K": 1.0, "coefficient_at_300_K_cm³_per_s": 4.6e-16, "cross_section_cm²": {"150 K": "under 1e-24", "450 K": 1.2e-21}, "its_activation_energy_near_300_K_eV": 0.25}}, "hole_capture": {"reaction": "Sn_Si–Zn_Si(-1) + h⁺ → Sn_Si–Zn_Si(0)", "centre": "attractive", "energy_released_eV": {"HSE06": 0.46, "DD-r²SCAN": 0.41, "HISS": 0.56, "r²SCAN": 0.27}, "barrier_rests_on_an_extended_curve_in": "DD-r²SCAN and HISS", "barrier_on_the_curves_eV": {"HSE06": "not found, as too few points count", "DD-r²SCAN": "0.3 to 2.4, by where the extension begins", "HISS": "0.5 to over 2.5, by where the extension begins", "r²SCAN": "not found, as the level stops moving"}, "Marcus's_barrier_eV": {"HSE06": 0.28, "DD-r²SCAN": 0.28, "HISS": 0.33, "r²SCAN": 0.15}, "emitted_light_eV": {"HSE06": 0.36, "DD-r²SCAN": 0.32, "HISS": 0.43, "r²SCAN": 0.21}, "its_width_at_0_K_eV": {"HSE06": 0.11, "DD-r²SCAN": 0.1, "HISS": 0.12, "r²SCAN": 0.07}, "absorbed_light_that_frees_the_carrier_eV": {"HSE06": 0.58, "DD-r²SCAN": 0.5, "HISS": 0.7, "r²SCAN": 0.35}, "no_cross_section": "The curves give none."}, "agreement_between_methods": {"the_level_lies": {"in the gap's lower half": "HSE06, DD-r²SCAN, HISS and r²SCAN"}, "the_electron's_capture_is": {"inverted": "HSE06, DD-r²SCAN, HISS and r²SCAN"}, "the_hole's_capture_is": {"inverted": "HSE06, DD-r²SCAN, HISS and r²SCAN"}, "range_of_λ_among_the_hybrids_as_percent_of_its_mean": 39}, "atoms_in_HSE06": {"orbital_that_takes_the_carrier": "By Löwdin's projections at x = 0.5 and one k-point, which can make like atoms differ, it has 39% on Sn1 (mostly p), and 10% on the half of the atoms that is furthest from the defect.", "bonds_and_near_distances_that_change_most_Å_from_0_to_-1": ["Sn1–Zn1 2.801 → 2.661", "Si2–Si8 2.380 → 2.352", "Si9–Si1 2.380 → 2.352", "Si7–Si3 2.380 → 2.353", "Si10–Si5 2.375 → 2.350", "Si11–Si6 2.375 → 2.350"], "columns": "atom | place at x = 0, in Å from the defect's middle | move to x = 1, in Å | moments at x = 0 and 1, in μB", "nearest_atoms": ["Sn1 | -0.81 0.81 0.81 | 0.04 -0.04 -0.04 | 0.00 0.29", "Zn1 | 0.81 -0.81 -0.81 | -0.04 0.04 0.04 | 0.00 0.14", "Si1 | -0.91 -1.93 -1.93 | 0.04 -0.02 -0.02 | 0.00 0.03", "Si2 | 1.93 -1.93 0.91 | 0.02 -0.02 -0.04 | 0.00 0.03", "Si3 | 1.93 0.91 -1.93 | 0.02 -0.04 -0.02 | 0.00 0.03", "Si4 | 0.74 2.23 2.23 | -0.05 0.01 0.01 | 0.00 0.04", "Si5 | -2.23 2.23 -0.74 | -0.01 0.01 0.05 | 0.00 0.04", "Si6 | -2.23 -0.74 2.23 | -0.01 0.05 0.01 | 0.00 0.04", "Si7 | 3.27 -0.52 -3.27 | 0.02 0.00 -0.02 | 0.00 0.03", "Si8 | 3.27 -3.27 -0.52 | 0.02 -0.02 0.00 | 0.00 0.03", "Si9 | 0.52 -3.27 -3.27 | 0.00 -0.02 -0.02 | 0.00 0.03", "Si10 | -3.52 3.52 0.78 | -0.01 0.01 0.00 | 0.00 0.03", "Si11 | -3.52 0.78 3.52 | -0.01 0.00 0.01 | 0.00 0.03"]}, "curves_in_HSE06": {"columns": "x | Q in u½Å | the cell's energy in eV above its own minimum, of Sn_Si–Zn_Si(0) | of Sn_Si–Zn_Si(-1). Brackets mark a point that the curve leaves out, as one charge's electrons are changing their state there or before it, and a dash one that wasn't obtained.", "points": ["-5.17 | -7.15 | 2.594 | –", "-3.77 | -5.21 | 1.396 | (2.161)", "-2.44 | -3.38 | 0.594 | 1.218", "-1.16 | -1.60 | 0.136 | 0.509", "0.00 | 0.00 | 0.000 | 0.115", "0.25 | 0.35 | 0.006 | 0.066", "0.50 | 0.69 | 0.026 | 0.030", "0.75 | 1.04 | 0.058 | 0.007", "1.00 | 1.38 | 0.105 | 0.000", "2.08 | 2.88 | (0.457) | 0.153", "3.12 | 4.31 | (0.895) | (0.605)", "4.61 | 6.36 | – | (1.722)", "5.26 | 7.27 | – | (2.652)"]}, "host_crystal": {"primitive_cell_Å": ["0.0000 2.7221 -2.7221", "-2.7221 -2.7221 0.0000", "0.0000 2.7221 2.7221"], "supercell_matrix": [[-3, -6, -3], [-3, 0, 3], [-3, 0, -3]], "nearest_image_Å": 16.3, "means_over_directions_in_HSE06": {"optical_permittivity": 11.22, "static_permittivity": 11.2}, "masses_of_one_band_and_valley_in_HSE06": {"electron": {"density_of_states": 0.32, "harmonic_mean": 0.26}, "hole": {"density_of_states": 0.57, "harmonic_mean": 0.22}}}, "notes_on_the_results": {"notes_with_values_in_HSE06_unless_they_name_another_method": ["In DD-r²SCAN and HISS the range of the hole's barrier includes an extension from a point at which two orbitals seem to mix, which tends to be too high.", "In r²SCAN the level stops moving along the line before it reaches the valence band. An excited state, which an extended curve may follow, or other motions could still take it there, so this doesn't show that holes are captured slowly."]}, "run_times": ["HSE06 relaxation and search for lower electronic states in our DFT code, 3 runs (216 atoms): 32 to 35 s each on one H100.", "HSE06 in our DFT code: both charges' relaxations, the points of both curves, and the searches for lower electronic states (216 atoms): 311 s on one H100.", "HSE06 relaxation of the perfect supercell, and band edges in the primitive cell, in our DFT code (216 atoms): 23 s on one H200.", "HSE06 electron–phonon couplings with the band edges in our DFT code (216 atoms): 228 s on one H100.", "DD-r²SCAN in our DFT code: both charges' relaxations, the points of both curves, and the searches for lower electronic states (216 atoms): 471 s on one H100.", "DD-r²SCAN relaxation of the perfect supercell, and band edges in the primitive cell, in our DFT code (216 atoms): 19 s on one H200.", "HISS in our DFT code: both charges' relaxations, the points of both curves, and the searches for lower electronic states (216 atoms): 327 s on one H100.", "HISS relaxation of the perfect supercell, and band edges in the primitive cell, in our DFT code (216 atoms): 29 s on one H100.", "r²SCAN in our DFT code: both charges' relaxations, the points of both curves, and the searches for lower electronic states (216 atoms): 2,208 s on 32 vCPUs (AMD EPYC).", "r²SCAN relaxation of the perfect supercell, and band edges in the primitive cell, in our DFT code (216 atoms): 34 s on 32 vCPUs (AMD EPYC)."]}